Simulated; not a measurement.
{"formula": "TiSnBi", "space_group": "Fddd", "property": "electric field gradients and quadrupole couplings", "method": {"name": "r²SCAN", "program": "dft", "known_error": "In our tests on 74 crystals, 83 quadrupole couplings of various elements lay typically 10% from the measured ones, and within 25% four times in five, though small ones can be far off."}, "notes": ["The gradients are for atoms at rest. Vzz is the tensor's principal value of largest size. A coupling is the size of eQVzz/h, for the isotope's tabulated quadrupole moment Q (Stone, IAEA, INDC(NDS)-0833, 2021, and for Bi arXiv:2503.19488). The gradients are calculated with harder PAW data than usual, which can change the gradients at elements other than Bi by about a tenth.", "Spin–orbit coupling is left out, which can move the gradients at and beside Sn and Bi. In our tests it moved some heavy elements' by next to nothing, and Bi's in Bi₂Se₃ by over half."], "caution": "Some of these results are doubtful; see the notes after them.", "values": {"sites": {"Ti": {"Vzz_1e21_V_per_m2": -4.17, "asymmetry": 0.46, "isotope": "49Ti", "quadrupole_coupling_size_MHz": 24.9, "highest_NQR_line_MHz": 5.23}, "Sn": {"Vzz_1e21_V_per_m2": -31.8, "asymmetry": 0.42}, "Bi": {"Vzz_1e21_V_per_m2": -53.2, "asymmetry": 0.58, "Vzz_axis": "at 34° to its shortest bond (to Ti)", "isotope": "209Bi", "quadrupole_coupling_size_MHz": 543, "highest_NQR_line_MHz": 88.0}}}, "structure": {"origin_choice": 2, "cell": {"a": 5.66, "b": 9.977, "c": 19.67}, "sites": [["Ti", "16g", 0.125, 0.125, 0.2522], ["Sn", "16f", 0.125, 0.2908, 0.125], ["Bi", "16g", 0.125, 0.125, 0.5453]], "relaxed_in": "r²SCAN", "starting_structure": "a calculated one from the Alexandria database"}, "ground_state": {"method": "r²SCAN", "program": "dft", "energy_above_hull_meV_per_atom": 43, "magnetic_order": "none"}, "notes_on_the_results": {"notes": ["By Löwdin's projections, Bi's p orbital along the axis of Vzz holds 1.25 electrons, and the two across it 1.04 each on average. These counts move charge from anions to cations, so they compare only between sites with like neighbours, and to about 0.03 electron. In our tests such counts followed large changes of a gradient, but not always those of about 10%.", "At Ti and Sn, a coarser mesh of k-points may change the gradient by up to a quarter, or by 0.04 × 10²¹ V/m² where it is small."]}, "run_times": {"this_property": ["r²SCAN single point with electric field gradients, 2 runs (12 atoms, 800 eV cutoff): 29 s (320 k-points) and 68 s (768 k-points) on 16 vCPUs (AMD EPYC).", "r²SCAN single point (12 atoms, 320 k-points): 14 s on 16 vCPUs (AMD EPYC).", "Together these used 30 vCPU-minutes."]}}